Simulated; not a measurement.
{"formula": "Mg5Ga", "space_group": "Cmmm", "property": "Bader charges", "method": {"name": "r²SCAN, with Bader's analysis of the density", "program": "our DFT code", "known_error": "In our tests on over 100 crystals, our DFT code's and VASP's mean charges of an element differed by 0.01 e in the median, and by about 0.3 e at most, in perchlorates, where our DFT code's match a calculation with all the electrons."}, "notes": ["Sites are numbered by element in the order of the structure's list, and are given only where an element's atoms differ by 0.05 e or more.", "A Bader charge is not an oxidation state: in a salt it's usually smaller, and in an alloy it also counts how the atoms share the space.", "Our own script averages the atoms' charges, and gives any maximum of the density on a bond between two like atoms of a non-metal or metalloid to those atoms.", "Electrons between the atoms, as in an electride, count as an atom's unless the density has a maximum there."], "structure": {"cell": {"a": 4.394, "b": 13.042, "c": 4.389}, "sites": [["Mg", "2a", 0, 0, 0], ["Mg", "4i", 0, 0.3378, 0], ["Mg", "4j", 0, 0.1597, 0.5], ["Ga", "2c", 0.5, 0, 0.5]], "relaxed_in": "r²SCAN", "starting_structure": "a calculated one from the Alexandria database"}, "values": {"mean_charges_e": {"Mg": 0.73, "Ga": -3.67}, "charges_of_unlike_sites_e": {"Mg1": 0.89, "Mg2": 0.84, "Mg3": 0.54}, "mean_basin_volumes_Å3": {"Mg": 14.6, "Ga": 52.5}}, "ground_state": {"method": "r²SCAN", "program": "our DFT code", "energy_above_hull_meV_per_atom": 41, "magnetic_order": "none"}, "run_times": {"this_property": ["Our DFT code, r²SCAN single point with Bader charges (6 atoms, 672 k-points): 26 s on 4 vCPUs (Intel Xeon)."]}}